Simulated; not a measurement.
{"material": "amorphous Al₇₀Hf₂₂Si₈ oxynitride with 34% N", "family": "amorphous high-κ oxides", "design": {"base": "Al", "second": "Hf", "second_percent": 22, "third": "Si", "third_percent": 8, "fourth": null, "fourth_percent": 0, "nitrogen": 34}, "nominal_atomic_percent": {"Al": 29.04, "Hf": 9.13, "N": 19.89, "O": 38.62, "Si": 3.32}, "method": "The learned potential PET-MAD-S 1.6 cooled 6 melts of about 100 atoms (starting temperature 3900 to 4400 K) at 85 to 98 K/ps, with its pressure corrected to DFT's, to 45% of their starting temperature, and then to 300 K in a few ps. r²SCAN+rVV10 then relaxed each glass's atoms and volume at 0 K. Springs kept the hot anions from pairing. So fast a quench leaves more disorder than a real glass has, and the composition may really crystallise or unmix. VASP then calculated the cells in r²SCAN+rVV10 at one k-point, without spin. A cell counts as relaxed if no force is over 0.15 eV/Å. A learned potential proposes how the ions follow a strain or a field, and directions in which it slides are pinned. That can leave one cell's modulus a fifth too high. The moduli are Voigt's averages, an upper bound. Neighbours are counted within 1.32 times the cation's usual distance to its three nearest anions, and their means are over the cations. The mean bond length averages each kind of bond's median. The formation energy is from the elements' crystals and molecules, whose runs had their own cutoff and k-meshes, with no correction. The electrons' responses are plain r²SCAN's. The spectrum is of independent electrons on a finer mesh, with the empty bands raised by HSE06's shift. Tauc's line is fitted where α is 30,000 to 200,000 per cm, and no gap is given where it ends well below the cells' lowest transitions. The index is at 633 nm, from ε∞ in a finite field, with that spectrum's dispersion.", "check_against_measurements": {"summary": "Against measurements on dense films and bulk glasses of oxides and oxynitrides, this method's mean error, and its root-mean-square error in a change, were: density 1% low and 5% (45 cases); Young's modulus 18% low and 21% (29 cases); index 1% high and 3% (34 cases); dielectric constant κ 3% low and 37% (76 cases); Tauc gap 13% low and 23% (31 cases, and 1 with no value). Over amorphous materials of all sorts, they were 1% high and 2% for 50 bond lengths, and 1% high and 13% for 53 coordination numbers. No formation energy or thermal conductivity was compared.", "properties": {"density": {"bar": "met", "least_change_taken_as_resolved": "12%"}, "Young's modulus": {"bar": "missed, with an error in a change of 21% (23% among films), against a bar of 11% and 64% for predicting no change", "least_change_taken_as_resolved": "26%"}, "refractive index": {"bar": "missed, with an error in a change of 4.1% among films, against a bar of 3.5% and 19% for predicting no change", "least_change_taken_as_resolved": "7%"}, "dielectric constant κ": {"bar": "missed, with an error in a change of 37% (45% among films), against a bar of 15% and 90% for predicting no change", "least_change_taken_as_resolved": "57%"}, "Tauc gap": {"bar": "missed, with an error in a change of 23%, against a bar of 9% and 39% for predicting no change", "least_change_taken_as_resolved": "26%"}, "mean bond length": {"bar": "missed, with an error in a change of 2.7% among films, against a bar of 2% and 22% for predicting no change", "least_change_taken_as_resolved": "4%"}, "mean coordination number": {"bar": "missed, with an error in a change of 13% (15% among films), against a bar of 10% and 69% for predicting no change", "least_change_taken_as_resolved": "17%"}}}, "density_g_per_cm3": {"mean": 4.999, "standard_error": 0.057, "cells": 6}, "youngs_modulus_gpa": {"mean": 171.14, "standard_error": 7.781, "cells": 6}, "refractive_index": {"mean": 1.971, "standard_error": 0.008, "cells": 4}, "static_dielectric_constant": {"mean": 12.341, "standard_error": 0.26, "cells": 4}, "tauc_gap_ev": {"mean": 4.287, "standard_error": 0.169, "cells": 4}, "mean_coordination": {"mean": 4.649, "standard_error": 0.029, "cells": 6}, "mean_bond_length_angstrom": {"mean": 1.91, "standard_error": 0.004, "cells": 6}, "formation_energy_ev_per_atom": {"mean": -2.617, "standard_error": 0.007, "cells": 6}, "reuss_lower_bound_on_youngs_modulus_gpa": 161.147, "neighbours": {"Al": {"N": {"number": 1.647, "median_distance_angstrom": 1.878}, "O": {"number": 2.682, "median_distance_angstrom": 1.811}}, "Hf": {"N": {"number": 2.218, "median_distance_angstrom": 2.173}, "O": {"number": 3.655, "median_distance_angstrom": 2.107}}, "N": {"Al": {"number": 2.395, "median_distance_angstrom": 1.878}, "Hf": {"number": 1.025, "median_distance_angstrom": 2.173}, "Si": {"number": 0.37, "median_distance_angstrom": 1.723}}, "O": {"Al": {"number": 2.009, "median_distance_angstrom": 1.811}, "Hf": {"number": 0.87, "median_distance_angstrom": 2.107}, "Si": {"number": 0.16, "median_distance_angstrom": 1.668}}, "Si": {"N": {"number": 2.2, "median_distance_angstrom": 1.723}, "O": {"number": 1.85, "median_distance_angstrom": 1.668}}}, "spectrum": {"note": "Near and below the gap it includes the defect states that so fast a quench leaves.", "photon_energy_ev": [3.3, 3.8, 4.3, 4.8, 5.3, 5.8, 6.3, 6.8, 7.3], "epsilon_2": [0.0, 0.0, 0.026, 0.174, 0.522, 1.03, 1.674, 2.37, 2.994]}, "notes_on_the_results": {"remarks": ["HSE06's highest filled and lowest empty levels at Γ, which may be a defect's, lie 4.30, 4.27, 4.02, 4.00 eV apart in the cells. It puts the six levels on each side of the gap 0.93 eV further apart, on average, than r²SCAN does.", "Tauc's line is fitted to the cells' mean r²SCAN spectrum of independent electrons, raised by that much, where α is 30,000 to 200,000 cm⁻¹. α first reaches 10,000 cm⁻¹ at 4.60 eV and 100,000 cm⁻¹ at 5.65 eV.", "The cells' own indices are 1.985, 1.955, 1.960, 1.985, and those cells' mean density is 5.061 g/cm³."]}, "run_times": ["melt and quench on the learned potential PET-MAD-S 1.6 (with VASP's single points, to correct its pressure), 6 runs (99 to 101 atoms): 6,089 to 6,901 s each on 4 vCPUs (AMD EPYC, Intel Xeon).", "r²SCAN+rVV10 relaxation in VASP, 6 runs (99 to 101 atoms): 193 to 467 s each on 16 vCPUs (AMD EPYC, Intel Xeon).", "r²SCAN response to a field in VASP, 4 runs (99 to 101 atoms): 816 to 1,156 s each on 16 vCPUs (AMD EPYC).", "r²SCAN+rVV10 force constants in VASP, 4 runs (99 to 101 atoms): 428 to 696 s each on 16 vCPUs (AMD EPYC).", "r²SCAN+rVV10 elastic constants in VASP, 6 runs (99 to 101 atoms): 521 to 914 s each on 16 vCPUs (AMD EPYC, Intel Xeon).", "HSE06 levels in VASP, 4 runs (99 to 101 atoms): 102 to 170 s each on 16 vCPUs (AMD EPYC, Intel Xeon).", "r²SCAN optical spectrum in VASP, 4 runs (99 to 101 atoms): 558 to 768 s each on 16 vCPUs (AMD EPYC)."]}